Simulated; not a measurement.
{"material": "amorphous Si₈₃La₁₀Al₇ oxynitride with 62% N", "nominal_atomic_percent": {"Al": 2.84, "La": 4.06, "N": 36.82, "O": 22.56, "Si": 33.71}, "how_its_cells_were_made": "The learned potential PET-MAD-S 1.6 cooled 6 melts of about 100 atoms (starting temperature 3700 to 4100 K) at 80 to 90 K/ps, with its pressure corrected to DFT's, to 45% of their starting temperature, and then to 300 K in a few ps. VASP, in r²SCAN+rVV10 without spin, then relaxed each glass's atoms and volume at 0 K. Springs kept the hot anions from pairing. So fast a quench leaves more disorder than a real glass has, and the composition may really crystallise or unmix.", "cell": "Number 4 of 6. One cell's values scatter about the glass's.", "atoms_in_the_cell": {"Al": 3, "La": 4, "N": 37, "O": 23, "Si": 34}, "structure": {"method": "A learned potential's quench, last relaxed in r²SCAN+rVV10 by our DFT code.", "cubic_cell_side_angstrom": 10.67, "positions_angstrom": {"Al": [[0.55, 5.81, 5.45], [7.61, 2.33, 2.35], [3.92, 4.03, 7.79]], "La": [[3.62, 9.52, 9.79], [3.26, 3.37, 2.15], [8.12, 5.52, 7.44], [7.58, 9.82, 9.12]], "N": [[7.48, 9.53, 0.95], [5.56, 8.11, 10.27], [7.14, 1.12, 5.16], [10.24, 7.21, 6.35], [9.36, 9.93, 5.23], [1.0, 3.96, 5.33], [6.7, 9.43, 6.8], [4.85, 9.6, 1.77], [4.75, 3.25, 9.28], [8.76, 0.72, 2.73], [6.29, 1.27, 7.76], [9.46, 4.91, 9.78], [0.9, 0.3, 3.39], [8.69, 7.65, 3.78], [3.11, 9.76, 4.2], [5.17, 0.66, 10.34], [4.28, 5.44, 6.61], [1.76, 5.31, 2.74], [0.84, 1.14, 6.52], [2.93, 10.07, 7.4], [4.4, 5.28, 3.74], [6.54, 5.3, 9.62], [6.3, 7.23, 2.31], [10.1, 5.45, 3.98], [4.29, 8.16, 6.23], [4.66, 5.04, 1.05], [0.31, 2.87, 2.68], [6.41, 6.78, 5.22], [10.28, 6.54, 1.26], [2.15, 7.17, 7.87], [3.6, 7.33, 2.64], [3.47, 1.09, 2.24], [8.21, 7.45, 9.67], [10.27, 2.59, 9.78], [8.14, 3.31, 6.66], [7.55, 2.46, 9.4], [2.2, 6.61, 5.2]], "O": [[1.23, 0.44, 9.18], [2.07, 6.65, 0.05], [9.34, 0.27, 10.51], [8.98, 0.86, 7.46], [6.35, 7.13, 7.86], [0.92, 0.78, 0.88], [6.89, 9.38, 3.96], [10.2, 9.37, 1.61], [2.82, 2.88, 7.13], [7.78, 3.32, 3.74], [5.97, 3.84, 5.44], [3.72, 5.42, 9.15], [2.21, 9.27, 1.6], [6.04, 1.69, 2.02], [0.31, 9.39, 7.63], [1.21, 4.33, 0.46], [2.65, 1.97, 4.63], [0.02, 7.2, 9.2], [1.3, 4.79, 8.67], [8.34, 3.29, 1.13], [9.73, 1.78, 4.87], [0.34, 7.94, 3.76], [4.7, 0.28, 5.72]], "Si": [[4.94, 0.64, 1.45], [9.92, 0.7, 6.08], [1.79, 2.57, 5.94], [7.99, 10.57, 4.26], [6.16, 0.3, 6.35], [6.13, 8.59, 1.18], [8.86, 10.26, 1.34], [3.25, 6.83, 6.5], [2.86, 6.23, 3.72], [3.65, 9.72, 5.89], [9.52, 6.62, 10.28], [5.28, 5.3, 5.22], [7.33, 2.89, 5.2], [2.59, 0.66, 3.65], [9.85, 8.3, 4.92], [3.5, 9.0, 2.68], [1.42, 10.66, 7.62], [5.05, 4.74, 10.11], [7.02, 7.7, 3.81], [6.58, 6.95, 9.55], [0.48, 7.77, 7.72], [8.69, 3.35, 10.28], [10.35, 1.52, 3.36], [0.1, 1.05, 10.2], [4.9, 6.19, 2.26], [7.85, 2.08, 7.75], [0.33, 4.09, 9.77], [0.45, 4.16, 3.67], [0.9, 10.17, 1.91], [5.96, 7.96, 6.5], [5.79, 1.92, 9.32], [9.96, 6.82, 2.99], [1.2, 5.81, 1.2], [2.24, 6.08, 9.18]]}}, "density": {"method": "The volume that VASP's r²SCAN+rVV10 gave after the learned potential's quench.", "known_error": "It was 4% from the measured density (root mean square) in 45 oxide glasses and dense films.", "g_per_cm3": 3.39}, "thermal_conductivity": {"method": "Calculated by the harmonic theory of Allen and Feldman, in r²SCAN+rVV10 without spin, by our plane-wave PAW DFT code. That relaxed the cell's atoms again at its volume, to 0.003 eV/Å, and found its force constants by perturbation theory, at 500 eV and Γ. They were interpolated to 4×4×4 wavevectors, with the long-ranged forces of the Born charges. A mode's diffusivity sums its couplings to the others by the heat flux, and we gave that sum's delta function a Gaussian's standard deviation of 1.6 meV, which is four spacings of the lower half of the modes. The modes have Bose–Einstein statistics, and the structure is frozen at every temperature. Anharmonicity, the long free paths of sound waves, any electrons' heat and a film's interfaces are left out.", "known_error": "It usually reads low, and it failed its check on films. For about 55 bulk oxide glasses at room temperature, it gave a median 0.8 of the measured value, and 0.65 to 1.1 for eight in ten. About a quarter of those were measured as diffusivities, which we multiplied by our own heat capacities. For 19 oxide and nitride films the median was 0.8 too, but that range was 0.5 to 1.6, and it predicted the changes between one laboratory's films no better than assuming none. In–Zn and In–Ga–Zn oxides read 0.45 to 0.75, and no oxide of Hf or Zr could be checked. Other temperatures are nearly unchecked, and the cold values can be much lower still, as Si₃N₄'s was at 100 K.", "at_300_k_w_per_m_k": 1.05, "along_x_y_and_z_at_300_k_w_per_m_k": [1.03, 1.01, 1.12], "by_temperature_w_per_m_k": {"100 K": 0.395, "150 K": 0.63, "200 K": 0.811, "250 K": 0.948, "300 K": 1.05, "400 K": 1.19, "500 K": 1.28, "600 K": 1.33}}, "dielectric_response": {"method": "Perturbation theory in r²SCAN+rVV10 by our DFT code, on a shifted 2×2×2 mesh, with the ions' part from the harmonic modes at Γ. One soft mode can dominate that part in a cell.", "known_error": "These weren't themselves checked against measurements. In 356 oxide cells both constants were a median 2% above those of a method in VASP, whose static constant erred by about 25% against measured oxides. That one was 1.6 to 1.8 times too high for five of nine films with much La or Zr, and only 0.4 to 0.6 of the four highest measured constants, those of Nb₂O₅, SrTa₂O₆, LaLuO₃ and a bismuth borate.", "electronic_dielectric_constant": 3.7, "static_dielectric_constant": 10.3, "mean_born_charges_e": {"Al": 2.75, "La": 3.99, "N": -2.4, "O": -1.99, "Si": 3.24}}, "run_times": ["r²SCAN+rVV10 relaxation, perturbation theory with a field and Allen–Feldman sums in our DFT code (101 atoms): 425 s on 16 vCPUs (AMD EPYC)."]}